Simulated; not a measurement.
{"formula": "BaCaAu2Ge2", "space_group": "P-3m1", "property": "orbital make-up of the electronic states", "method": {"name": "r²SCAN, with Löwdin's projections of the states", "program": "our DFT code", "known_error": "In our tests on 61 crystals, our DFT code and VASP agreed within 0.05 eV on a centre and 1 point on a share nine times in ten, but another choice of orbitals often changes a share by 10 to 60% of itself, and typically moves a centre by 0.1 eV, or by 0.3 for an early metal's d and 0.7 for a metal's p."}, "notes": ["Our DFT code projects the states on free atoms' orbitals, made orthogonal by Löwdin's method, and our own script averages over energy, so counts and shares are approximate.", "A shell's centre is the mean energy of the middle 80% of its filled states, over all its element's atoms, and its marks are the means around their 10% and 90% points. Its count includes its share of the bonds, so a formally empty shell has one too.", "Energies are from the Fermi level, and states are counted down to −12 eV, or −17 for Ba 5p, Ge 4s and Ge 4p. A shell may have gaps between its marks, so its centre is a mean and needn't be a level. Weight in a distant band can pull a mark far out, and the centre too.", "Densities of states are of both spins, and are converged to about 5%, except beside narrow peaks and in dips. Those at the Fermi level are averaged over about 0.1 eV, so beside a steep edge they take in its tail.", "The rest of the states lies in shells that aren't named, such as most elements' outer s, or in no orbital, as between the atoms. Most metals' empty p shells aren't projected on, so their neighbours' counts and shares take in part of that weight.", "The empty d shells of Ba and Ca are projected on for the shares, and not for the counts.", "The d shells of Ba and Ca are wide enough to take in part of the neighbours' states, so their weight at the Fermi level can be too high.", "These states are calculated without spin–orbit coupling, which would split Au 5d and Ba 5p."], "caution": "The crystal's structure or ground state is in some doubt; see the notes after the results.", "structure": {"cell": {"a": 4.596, "c": 7.939}, "sites": [["Ba", "1a", 0, 0, 0], ["Ca", "1b", 0, 0, 0.5], ["Au", "2d", "1/3", "2/3", 0.3071], ["Ge", "2d", "1/3", "2/3", 0.7041]], "relaxed_in": "r²SCAN", "starting_structure": "a calculated one from the Alexandria database"}, "values": {"filled_shells": {"Ba 5p": {"electrons_per_atom": 6.0, "centre_eV": -13.69, "lower_mark_eV": -13.8, "upper_mark_eV": -13.3}, "Au 5d": {"electrons_per_atom": 9.7, "centre_eV": -4.76, "lower_mark_eV": -5.5, "upper_mark_eV": -3.7}, "Ge 4s": {"electrons_per_atom": 1.7, "centre_eV": -8.36, "lower_mark_eV": -9.6, "upper_mark_eV": -3.1}, "Ge 4p": {"electrons_per_atom": 3.6, "centre_eV": -2.38, "lower_mark_eV": -5.5, "upper_mark_eV": -0.4}}, "states_at_the_fermi_level_per_eV_per_atom": 0.42, "mean_states_per_eV_per_atom_in_ranges_from_the_fermi_level": {"−1.5 to 0 eV": 0.54, "−0.3 to 0 eV": 0.42, "0 to 0.3 eV": 0.41, "0 to 1.5 eV": 0.29}, "shares_at_the_fermi_level_percent": {"Ge 4p": 50, "Ba 5d": 20, "Ca 3d": 12, "Au 5d": 10, "Ge 4s": 1, "the rest": 7}, "states_at_the_fermi_level_per_eV_per_atom_of_its_element": {"Ba 5d": 0.51, "Ca 3d": 0.29, "Au 5d": 0.13, "Ge 4s": 0.018, "Ge 4p": 0.62}}, "ground_state": {"method": "r²SCAN", "program": "our DFT code", "energy_above_hull_meV_per_atom": 49, "magnetic_order": "none"}, "notes_on_the_results": {"notes": ["Within 1.5 eV of the Fermi level the density of states, per eV and atom and averaged over about 0.1 eV, is highest (0.77) at −0.75 eV. It stays above half of that from −1.68 to +0.58 eV, which reaches beyond those 1.5 eV. Within 1.5 eV of the Fermi level it is lowest (0.072) at +1.00 eV.", "The remaining notes are on the crystal's structure and ground state.", "Started from a learned potential's guess instead, DFT relaxes the crystal into another form, with space group P-3m1 and 24.86 Å³ per atom, which is 7 meV per atom lower, and which the energy above the hull doesn't count."]}, "run_times": {"this_property": ["Our DFT code, r²SCAN single point with density of states, 2 runs (6 atoms, 405 k-points, 2,601-point k-mesh for the density of states): 14 to 15 s each on 16 vCPUs (AMD EPYC).", "Of these, the runs added for the analysis of the shells (methods run: r²SCAN) used 3.7 vCPU-minutes.", "Of these, the runs added for the analysis of the Fermi level (methods run: r²SCAN) used 4.0 vCPU-minutes.", "A calculation may also rest on runs that weren't added for it."]}}